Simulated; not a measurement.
{"formula": "Ti3WRh2", "space_group": "P4/mmm", "property": "orbital make-up of the electronic states", "method": {"name": "r²SCAN, with Löwdin's projections of the states", "program": "our DFT code", "known_error": "In our tests on 61 crystals, our DFT code and VASP agreed within 0.05 eV on a centre and 1 point on a share nine times in ten, but another choice of orbitals often changes a share by 10 to 60% of itself, and typically moves a centre by 0.1 eV, or by 0.3 for an early metal's d and 0.7 for a metal's p."}, "notes": ["Our DFT code projects the states on free atoms' orbitals, made orthogonal by Löwdin's method, and our own script averages over energy, so counts and shares are approximate.", "A shell's centre is the mean energy of the middle 80% of its filled states, over all its element's atoms, and its marks are the means around their 10% and 90% points. Its count includes its share of the bonds, so a formally empty shell has one too.", "Energies are from the Fermi level, and states are counted down to −12 eV, or −17 for Ti 3d and W 5d. A shell may have gaps between its marks, so its centre is a mean and needn't be a level. Weight in a distant band can pull a mark far out, and the centre too.", "Densities of states are of both spins, and are converged to about 5%, except beside narrow peaks and in dips. Those at the Fermi level are averaged over about 0.1 eV, so beside a steep edge they take in its tail.", "The rest of the states lies in shells that aren't named, such as most elements' outer s, or in no orbital, as between the atoms. Most metals' empty p shells aren't projected on, so their neighbours' counts and shares take in part of that weight.", "These states are calculated without spin–orbit coupling, which would split W 5d."], "values": {"filled_shells": {"Ti 3d": {"electrons_per_atom": 2.8, "centre_eV": -2.35, "lower_mark_eV": -4.6, "upper_mark_eV": -0.5}, "W 5d": {"electrons_per_atom": 5.2, "centre_eV": -2.02, "lower_mark_eV": -3.9, "upper_mark_eV": -0.6}, "Rh 4d": {"electrons_per_atom": 8.3, "centre_eV": -3.46, "lower_mark_eV": -4.8, "upper_mark_eV": -1.9}}, "states_at_the_fermi_level_per_eV_per_atom": 0.59, "mean_states_per_eV_per_atom_in_ranges_from_the_fermi_level": {"−1.5 to 0 eV": 0.77, "−0.3 to 0 eV": 0.54, "0 to 0.3 eV": 0.75, "0 to 1.5 eV": 1.26}, "shares_at_the_fermi_level_percent": {"Ti 3d": 47, "Rh 4d": 23, "W 5d": 18, "the rest": 12}, "states_at_the_fermi_level_per_eV_per_atom_of_its_element": {"Ti 3d": 0.56, "W 5d": 0.62, "Rh 4d": 0.4}}, "structure": {"cell": {"a": 3.12, "c": 9.312}, "sites": [["Ti", "1a", 0, 0, 0], ["Ti", "2g", 0, 0, 0.335], ["W", "1d", 0.5, 0.5, 0.5], ["Rh", "2h", 0.5, 0.5, 0.1588]], "relaxed_in": "r²SCAN", "starting_structure": "a calculated one from the Alexandria database"}, "ground_state": {"method": "r²SCAN", "program": "our DFT code", "energy_above_hull_meV_per_atom": 27, "magnetic_order": "none"}, "notes_on_the_results": {"notes": ["Within 1.5 eV of the Fermi level the density of states, per eV and atom and averaged over about 0.1 eV, is highest (1.55) at +1.25 eV. Within 1.5 eV of the Fermi level it is lowest (0.53) at −0.15 eV."]}, "run_times": {"this_property": ["Our DFT code, r²SCAN single point with density of states (6 atoms, 484 k-points, 3,087-point k-mesh for the density of states): 27 s on 4 vCPUs (AMD EPYC)."]}}